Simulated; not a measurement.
{"formula": "K2HfF6", "space_group": "Fm-3m", "property": "orbital make-up of the electronic states", "method": {"name": "r²SCAN, with Löwdin's projections of the states", "program": "our DFT code", "known_error": "In our tests on 61 crystals, our DFT code and VASP agreed within 0.05 eV on a centre and 1 point on a share nine times in ten, but another choice of orbitals often changes a share by 10 to 60% of itself, and typically moves a centre by 0.1 eV, or by 0.3 for an early metal's d and 0.7 for a metal's p."}, "notes": ["Our DFT code projects the states on free atoms' orbitals, made orthogonal by Löwdin's method, and our own script averages over energy, so counts and shares are approximate.", "A shell's centre is the mean energy of the middle 80% of its filled states, over all its element's atoms, and its marks are the means around their 10% and 90% points. Its count includes its share of the bonds, so a formally empty shell has one too.", "What a shell has below the lowest energy that is counted, as in the 2s bands of N, O and F, is left out, so its count can be short.", "Energies are from the valence-band top, and states are counted down to −12 eV, or −17 for K 3p. A shell may have gaps between its marks, so its centre is a mean and needn't be a level. Weight in a distant band can pull a mark far out, and the centre too.", "The shares of the highest filled and the lowest empty state are means over any states that are degenerate with them. Those within 0.3 eV can differ, since a flatter band nearby can outweigh that state.", "These states are calculated without spin–orbit coupling, which would split Hf 5d.", "The remaining notes are on the crystal's structure and ground state.", "A real form can lie above another if it is made at high pressure or temperature. DFT can also misrank two forms, as r²SCAN puts rutile above anatase, and hcp Co above bcc.", "The gap of a halide in r²SCAN is typically 25 to 35% too narrow, by our tests."], "caution": "Some of these results are doubtful; see the notes after them.", "structure": {"cell": {"a": 8.506}, "sites": [["K", "8c", 0.25, 0.25, 0.25], ["Hf", "4a", 0, 0, 0], ["F", "24e", 0.2342, 0, 0]], "relaxed_in": "r²SCAN", "starting_structure": "a calculated one from the Materials Project"}, "values": {"filled_shells": {"K 3p": {"electrons_per_atom": 6.0, "centre_eV": -9.41, "lower_mark_eV": -9.5, "upper_mark_eV": -9.4}, "Hf 5d": {"electrons_per_atom": 1.5, "centre_eV": -1.91, "lower_mark_eV": -2.2, "upper_mark_eV": -1.7}, "F 2p": {"electrons_per_atom": 5.6, "centre_eV": -0.9, "lower_mark_eV": -2.1, "upper_mark_eV": -0.1}}, "shares_within_0.3_eV_of_the_valence_band_top_percent": {"F 2p": 99, "the rest": 1}, "shares_within_0.3_eV_of_the_conduction_band_bottom_percent": {"F 2p": 1, "the rest": 99}, "shares_of_the_highest_filled_state_percent": {"F 2p": 100}, "shares_of_the_lowest_empty_state_percent": {"the rest": 100}}, "ground_state": {"method": "r²SCAN", "program": "our DFT code", "energy_above_hull_meV_per_atom": 92, "magnetic_order": "none"}, "notes_on_the_results": {"notes": ["The highest energy at which K 3p holds most of the states is −9.34 eV, and the next band begins 1.30 eV above that.", "The rest of the states lies in shells that aren't named, such as most elements' outer s, or in no orbital, as between the atoms. At the conduction-band bottom it is so large that the named shells are a poor description. Most metals' empty p shells aren't projected on, so their neighbours' counts and shares take in part of that weight.", "The remaining notes are on the crystal's structure and ground state.", "The crystal lies 92 meV per atom above another structure of this formula, one from the Materials Project in space group C2/c."]}, "run_times": {"this_property": ["Our DFT code, r²SCAN single point with density of states (9 atoms, 5×5×5 k-mesh, 11×11×11 k-mesh for the density of states): 12 s on 4 vCPUs (AMD EPYC)."]}}